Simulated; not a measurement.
{"formula": "C2H6MnO6S", "space_group": "Fddd", "property": "electric field gradients and quadrupole couplings", "method": {"name": "r²SCAN+U+rVV10 (U = 1.7 eV on Mn)", "program": "dft", "known_error": "In our tests on 74 crystals, none a known magnet or with a U, 83 quadrupole couplings lay typically 10% from the measured ones, but small ones can be far off, and in four salts with nearly degenerate d orbitals Fe's Mössbauer splittings were mostly 1.6 to 3 times too large."}, "notes": ["The gradients are for atoms at rest. Vzz is the tensor's principal value of largest size. A coupling is the size of eQVzz/h, for the isotope's tabulated quadrupole moment Q (Stone, IAEA, INDC(NDS)-0833, 2021). A site's number counts its element's sites in the structure's order.", "The gradients are those of the magnetic state, whose order, uneven filling of the orbitals or slight distortion can give a site a gradient or an asymmetry that the structure's symmetry forbids. Where it makes a site's atoms differ, the largest is given. An NQR line leaves out the hyperfine field of that order, which would split it.", "Our tests had no ²H. Where water or a CH₃, NH₃ or NH₄ group turns, a measured coupling is an average, and can be far smaller.", "The remaining notes are on the crystal's structure and ground state.", "In our tests on oxides of divalent Mn or Ni, the gap in r²SCAN with a U was mostly too narrow, by up to 1.8 eV.", "r²SCAN+U+rVV10 can choose the wrong magnetic order, or give one to a crystal that really has none."], "caution": "Some of these results are doubtful; see the notes after them.", "structure": {"origin_choice": 2, "cell": {"a": 12.4, "b": 13.264, "c": 13.998}, "sites": [["Mn", "16g", 0.125, 0.125, 0.3071], ["H", "32h", 0.0182, 0.3615, 0.7748], ["H", "32h", 0.0554, 0.0233, 0.5945], ["H", "32h", 0.0784, 0.2769, 0.4367], ["C", "32h", 0.0107, 0.282, 0.7939], ["O", "32h", 0.0468, 0.35, 0.1766], ["O", "32h", 0.0663, 0.0279, 0.1947], ["O", "32h", 0.106, 0.0011, 0.4084], ["S", "16f", 0.125, 0.2862, 0.125]], "relaxed_in": "r²SCAN+U+rVV10 (U = 1.7 eV on Mn)", "starting_structure": "a measured one from the Crystallography Open Database"}, "values": {"sites": {"Mn": {"Vzz_1e21_V_per_m2": 1.77, "asymmetry": 0.2, "Vzz_axis": "at 83° to its shortest bond (to O)", "isotope": "55Mn", "quadrupole_coupling_size_MHz": 14.2, "highest_NQR_line_MHz": 4.21}, "H1": {"Vzz_1e21_V_per_m2": 2.65, "asymmetry": 0.06, "isotope": "2H", "quadrupole_coupling_size_MHz": 0.183, "highest_NQR_line_MHz": 0.14}, "H2": {"Vzz_1e21_V_per_m2": 2.76, "asymmetry": 0.08, "isotope": "2H", "quadrupole_coupling_size_MHz": 0.191, "highest_NQR_line_MHz": 0.147}, "H3": {"Vzz_1e21_V_per_m2": 3.5, "asymmetry": 0.15, "isotope": "2H", "quadrupole_coupling_size_MHz": 0.242, "highest_NQR_line_MHz": 0.19}, "C": {"Vzz_1e21_V_per_m2": 4.34, "asymmetry": 0.22}, "O1": {"Vzz_1e21_V_per_m2": 13.9, "asymmetry": 0.09, "isotope": "17O", "quadrupole_coupling_size_MHz": 8.62, "highest_NQR_line_MHz": 2.58}, "O2": {"Vzz_1e21_V_per_m2": 13.8, "asymmetry": 0.21, "isotope": "17O", "quadrupole_coupling_size_MHz": 8.51, "highest_NQR_line_MHz": 2.53}, "O3": {"Vzz_1e21_V_per_m2": -16.6, "asymmetry": 0.84, "isotope": "17O", "quadrupole_coupling_size_MHz": 10.3, "highest_NQR_line_MHz": 2.79}, "S": {"Vzz_1e21_V_per_m2": -0.42, "asymmetry": 0.33, "isotope": "33S", "quadrupole_coupling_size_MHz": 0.701, "highest_NQR_line_MHz": 0.357}}}, "ground_state": {"method": "r²SCAN+U+rVV10", "program": "dft", "energy_above_hull_meV_per_atom": 138, "magnetic_order": "antiferromagnetic"}, "notes_on_the_results": {"notes": ["By Löwdin's projections, Mn's d orbitals hold 5.19 electrons, and dxy + dx²−y² − (dxz + dyz)/2 − dz² is +0.01, with z along the axis of Vzz. These counts move charge from anions to cations, so they compare only between sites with like neighbours, and to about 0.03 electron. A positive imbalance makes Vzz more positive, but uneven p orbitals, which aren't counted, often outweigh it.", "Where the asymmetry is near 1, Vzz's sign and axis say little."]}, "run_times": {"this_property": ["r²SCAN+U+rVV10 single point with electric field gradients (64 atoms, 4×4×4 k-mesh, spin-polarised): 1.7 min on 16 vCPUs (AMD EPYC).", "r²SCAN+U+rVV10 single point (64 atoms, 4×4×4 k-mesh, spin-polarised): 2.1 min on 16 vCPUs (AMD EPYC).", "Together these used 62 vCPU-minutes."]}}